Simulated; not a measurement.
{"formula": "Li4CuNi3O8", "space_group": "C2/m", "property": "magnetic ground state among collinear orders", "method": {"name": "r²SCAN+U (U = 2.4 eV on Ni)", "program": "dft", "known_error": "On oxides and halides with a U in our tests, it told rightly whether a magnet has a net moment or is an antiferromagnet in 158 of 184, missed measured ordered moments by 0.3 μB on average, and gave an order to 10 of 11 that really have none. Its competing phases and elements may have used any of our builds. Put on one zero, their energies agreed within 0.13 meV per atom in nine of ten, but about one magnetic run in fifty ended in another state."}, "notes": ["The moments are spins alone, and a site's is that within a sphere whose radius is about 0.4 of its atom's shortest bond.", "A label such as Ni1 counts that element's sites, in the structure's order.", "r²SCAN binds monovalent Cu in oxides too weakly against divalent Cu and the metal, by about 0.1 eV for each Cu atom in our test against measurement. So it makes Cu₂O unstable against CuO and Cu, though the real one is stable.", "In our tests on oxides, the gap in r²SCAN with a U missed measured ones by 0.5 eV on average, and was about as often too wide as too narrow."], "caution": "Some of these results are doubtful; see the notes after them.", "values": {"magnetic_order": "ferrimagnetic", "kind_of_order_is_decided_in_this_method": true, "net_moment_μB_per_formula_unit": 1.0, "magnetisation_T": 0.085, "site_moments_μB": {"Ni1": -0.96, "Ni2": 0.97, "O1": -0.14, "O2": -0.09, "O3": 0.11}, "list_of_orders": [{"order": "the ground state's order (spins opposed in none of the Ni2–Ni2 pairs at 2.75 Å, all of the Ni1–Ni2 pairs at 2.97 Å, all at 4.94 Å and none of the Ni2–Ni2 pairs at 5.19 Å)", "energy_meV_per_magnetic_atom": -3.1}, {"order": "spins opposed in none of the Ni2–Ni2 pairs at 2.75 Å, all of the Ni1–Ni2 pairs at 2.97 Å, none at 4.94 Å and all of the Ni2–Ni2 pairs at 5.19 Å", "energy_meV_per_magnetic_atom": -1.2}, {"order": "spins opposed in none of the Ni2–Ni2 pairs at 2.75 Å, half of the Ni1–Ni2 pairs at 2.97 Å, half at 4.94 Å and none of the Ni2–Ni2 pairs at 5.19 Å", "energy_meV_per_magnetic_atom": -1.1}, {"order": "parallel spins", "energy_meV_per_magnetic_atom": 0}, {"order": "spins opposed in all of the Ni2–Ni2 pairs at 2.75 Å, half of the Ni1–Ni2 pairs at 2.97 Å, half at 4.94 Å and all of the Ni2–Ni2 pairs at 5.19 Å", "energy_meV_per_magnetic_atom": 0.7}]}, "structure": {"cell": {"a": 10.371, "b": 5.504, "c": 5.651, "beta": 122.2}, "sites": [["Li", "2a", 0, 0, 0], ["Li", "2b", 0, 0.5, 0], ["Li", "4f", 0.25, 0.25, 0.5], ["Cu", "2c", 0, 0, 0.5], ["Ni", "2d", 0, 0.5, 0.5], ["Ni", "4e", 0.25, 0.25, 0], ["O", "4i", 0.2546, 0, 0.2358], ["O", "4i", 0.2736, 0, 0.7996], ["O", "8j", 0.0044, 0.2441, 0.7271]], "relaxed_in": "r²SCAN+U (U = 2.4 eV on Ni)", "starting_structure": "a calculated one from the Materials Project"}, "ground_state": {"method": "r²SCAN+U", "program": "dft", "energy_above_hull_meV_per_atom": 29}, "notes_on_the_results": {"notes": ["By their coarse meshes of k-points, the list's energies can be several meV off.", "Spins are parallel out to 2.75 Å, and opposed in all of the Ni1–Ni2 pairs at 2.97 Å.", "This is the lowest state found from 11 collinear starts. The list's distances and energies, per Ni, are from rougher runs with fewer k-points, on the structure relaxed from parallel spins. With the full k-points, and relaxed only where that promised a gain, this state lies 3.1 meV per Ni below parallel spins. Relaxing this order promised next to no gain, so its structure is the one to which the parallel start relaxed. The list leaves out further states, from +0.3 up.", "The electrons with a U may settle in several states, and this is the lowest that a search found in this cell."]}}